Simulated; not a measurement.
{"formula": "Li3BO3", "space_group": "P2_1/c", "property": "phonon spectrum", "method": {"name": "harmonic phonons by finite displacements in r²SCAN", "program": "The DFT code for the forces and phonopy 4.13 for the interpolation, with our own scripts for the force constants and sums", "known_error": "In our tests of r²SCAN on insulators without moments, the highest optical frequency at Γ, without any longitudinal shift, was typically 1.3% from the measured one (91 crystals) and the entropy at 298 K 1.2% (62), with nine in ten within about 6 and 4%, but one soft polar mode was 30% too low."}, "notes": ["The force constants are from frozen waves at 10 distinct wavevectors, on a superlattice that is at least 12 Å across.", "The LO–TO splitting is from Born charges and ε∞ found by perturbation theory with r²SCAN.", "The optical frequencies at Γ are without the shift of the longitudinal modes.", "The sums over the modes are given whether or not the crystal survives to each temperature, and leave out anharmonicity and thermal expansion.", "An instability between the calculated wavevectors could be missed, as could a weak one to a uniform strain.", "The Debye temperature is that of a Debye spectrum with the same mean frequency, and can lie far from the usual one, which rests on the sound waves.", "The dispersion's lines are in the reciprocal axes of the conventional cell, and run from Γ up to the wave that doubles the primitive cell. A point with * is interpolated, which is least sure for the lowest branches, and can make a real mode imaginary. At ζ = 0 the longitudinal modes have their shift for that direction.", "Wavevectors q are in the reciprocal axes of the conventional cell.", "The remaining notes are on the crystal's structure and ground state.", "The gap in r²SCAN is typically 20 to 30% too narrow, by our tests."], "structure": {"cell": {"a": 3.24, "b": 9.143, "c": 8.272, "beta": 101}, "sites": [["Li", "4e", 0.0087, 0.2324, 0.4826], ["Li", "4e", 0.2239, 0.0231, 0.8879], ["Li", "4e", 0.4076, 0.5729, 0.8671], ["B", "4e", 0.302, 0.1861, 0.2458], ["O", "4e", 0.1363, 0.1736, 0.7215], ["O", "4e", 0.2725, 0.0935, 0.1118], ["O", "4e", 0.4728, 0.1375, 0.4015]], "relaxed_in": "r²SCAN", "starting_structure": "a measured one from the Crystallography Open Database"}, "values": {"has_imaginary_modes": false, "highest_frequency_cm-1": 1403, "optical_frequencies_at_gamma_cm-1": [120, 125, 136, 139, 144, 177, 189, 190, 192, 202, 221, 229, 233, 244, 251, 257, 261, 263, 264, 283, 292, 304, 304, 336, 349, 352, 368, 371, 378, 394, 398, 406, 411, 417, 419, 435, 441, 444, 447, 452, 459, 467, 471, 480, 485, 486, 498, 498, 502, 507, 520, 520, 525, 543, 561, 562, 585, 624, 626, 636, 640, 643, 648, 659, 674, 738, 738, 741, 741, 931, 938, 944, 949, 1223, 1242, 1261, 1273, 1320, 1332, 1362, 1387], "highest_longitudinal_frequency_at_gamma_cm-1": 1403, "frequencies_at_zone_boundary_cm-1": {"q = (0, 1/2, 0)": [63, 63, 96, 96, 140, 140, 150, 150, 165, 165, 191, 191, 201, 201, 222, 222, 236, 236, 254, 254, 268, 268, 292, 292, 321, 321, 350, 350, 364, 364, 376, 376, 395, 395, 406, 406, 413, 413, 436, 436, 450, 450, 461, 461, 469, 469, 482, 482, 486, 486, 501, 501, 508, 508, 538, 538, 577, 577, 601, 601, 629, 629, 634, 634, 645, 645, 677, 677, 738, 738, 741, 741, 939, 939, 943, 943, 1244, 1244, 1283, 1283, 1357, 1357, 1374, 1374], "q = (0, 0, 1/2)": [86, 86, 112, 112, 131, 131, 151, 151, 178, 178, 185, 185, 210, 210, 233, 233, 236, 236, 251, 251, 264, 264, 271, 271, 327, 327, 351, 351, 359, 359, 375, 375, 395, 395, 400, 400, 424, 424, 441, 441, 453, 453, 459, 459, 468, 468, 487, 487, 489, 489, 506, 506, 518, 518, 548, 548, 564, 564, 584, 584, 629, 629, 631, 631, 656, 656, 672, 672, 738, 738, 740, 740, 935, 935, 945, 945, 1234, 1234, 1278, 1278, 1357, 1357, 1395, 1395], "q = (0, 1/2, 1/2)": [100, 100, 106, 106, 140, 140, 148, 148, 162, 162, 198, 198, 215, 215, 228, 228, 236, 236, 247, 247, 266, 266, 269, 269, 326, 326, 343, 343, 367, 367, 373, 373, 387, 387, 398, 398, 434, 434, 446, 446, 447, 447, 456, 456, 469, 469, 479, 479, 485, 485, 505, 505, 513, 513, 535, 535, 591, 591, 608, 608, 623, 623, 632, 632, 655, 655, 656, 656, 738, 738, 738, 738, 940, 940, 942, 942, 1252, 1252, 1268, 1268, 1372, 1372, 1374, 1374], "q = (1/2, 1/2, 0)": [139, 139, 180, 180, 186, 186, 208, 208, 217, 217, 256, 256, 268, 268, 287, 287, 288, 288, 300, 300, 309, 309, 315, 315, 324, 324, 327, 327, 340, 340, 364, 364, 395, 395, 418, 418, 434, 434, 441, 441, 454, 454, 467, 467, 472, 472, 485, 485, 489, 489, 508, 508, 515, 515, 551, 551, 581, 581, 586, 586, 614, 614, 618, 618, 631, 631, 649, 649, 785, 785, 787, 787, 927, 927, 930, 930, 1223, 1223, 1240, 1240, 1275, 1275, 1292, 1292], "q = (1/2, 1/2, 1/2)": [144, 144, 178, 178, 184, 184, 214, 214, 215, 215, 244, 244, 275, 275, 275, 275, 293, 293, 301, 301, 310, 310, 318, 318, 318, 318, 335, 335, 343, 343, 361, 361, 404, 404, 412, 412, 428, 428, 450, 450, 454, 454, 458, 458, 477, 477, 482, 482, 495, 495, 504, 504, 539, 539, 540, 540, 557, 557, 591, 591, 618, 618, 622, 622, 636, 636, 645, 645, 786, 786, 786, 786, 928, 928, 929, 929, 1230, 1230, 1235, 1235, 1272, 1272, 1293, 1293], "q = (1/2, 0, 0)": [144, 155, 164, 177, 180, 182, 194, 222, 225, 229, 237, 256, 264, 276, 276, 287, 289, 296, 297, 303, 303, 305, 311, 321, 321, 321, 325, 335, 346, 350, 352, 366, 390, 400, 412, 428, 429, 435, 437, 453, 459, 461, 463, 465, 465, 469, 481, 484, 491, 494, 498, 499, 528, 531, 540, 551, 572, 584, 587, 595, 613, 614, 615, 621, 628, 636, 642, 649, 785, 786, 786, 789, 927, 928, 928, 931, 1219, 1227, 1238, 1243, 1274, 1277, 1283, 1299], "q = (1/2, 0, 1/2)": [153, 153, 170, 170, 188, 188, 211, 211, 222, 222, 238, 238, 256, 256, 282, 282, 290, 290, 302, 302, 312, 312, 317, 317, 323, 323, 342, 342, 349, 349, 353, 353, 396, 396, 416, 416, 432, 432, 449, 449, 461, 461, 464, 464, 467, 467, 482, 482, 487, 487, 510, 510, 534, 534, 544, 544, 563, 563, 588, 588, 616, 616, 623, 623, 634, 634, 645, 645, 785, 785, 787, 787, 928, 928, 930, 930, 1229, 1229, 1237, 1237, 1271, 1271, 1294, 1294]}, "dispersion_cm-1": {"(ζ, 0, 0)": {"ζ = 0": [0, 0, 0, 120, 125, 136, 139, 144, 177, 189, 190, 192, 202, 221, 229, 233, 244, 251, 257, 261, 263, 266, 283, 292, 304, 304, 336, 352, 353, 368, 371, 378, 398, 406, 408, 417, 419, 433, 435, 441, 444, 448, 452, 459, 467, 480, 481, 485, 498, 499, 502, 504, 520, 521, 525, 543, 557, 561, 572, 585, 624, 626, 636, 640, 643, 648, 659, 679, 738, 738, 741, 802, 931, 938, 944, 949, 1223, 1242, 1263, 1304, 1320, 1332, 1362, 1387], "ζ = 1/4*": [89, 113, 149, 165, 175, 176, 177, 191, 200, 202, 224, 225, 238, 241, 247, 256, 257, 275, 278, 282, 287, 291, 295, 309, 316, 318, 323, 335, 342, 344, 368, 373, 392, 395, 410, 415, 433, 434, 438, 440, 453, 457, 460, 467, 469, 472, 479, 489, 497, 499, 510, 512, 518, 521, 524, 552, 559, 571, 572, 589, 617, 617, 622, 632, 634, 644, 649, 653, 768, 770, 775, 793, 929, 931, 937, 938, 1224, 1232, 1241, 1287, 1288, 1307, 1314, 1340], "ζ = 1/2": [144, 155, 164, 177, 180, 182, 194, 222, 225, 229, 237, 256, 264, 276, 276, 287, 289, 296, 297, 303, 303, 305, 311, 321, 321, 321, 325, 335, 346, 350, 352, 366, 390, 400, 412, 428, 429, 435, 437, 453, 459, 461, 463, 465, 465, 469, 481, 484, 491, 494, 498, 499, 528, 531, 540, 551, 572, 584, 587, 595, 613, 614, 615, 621, 628, 636, 642, 649, 785, 786, 786, 789, 927, 928, 928, 931, 1219, 1227, 1238, 1243, 1274, 1277, 1283, 1299]}, "(0, ζ, 0)": {"ζ = 0": [0, 0, 0, 120, 125, 138, 139, 144, 177, 189, 190, 192, 202, 221, 229, 233, 244, 251, 257, 261, 263, 264, 287, 292, 304, 309, 336, 349, 352, 371, 378, 387, 394, 398, 411, 414, 417, 419, 435, 441, 444, 447, 452, 459, 471, 471, 480, 485, 486, 499, 501, 502, 507, 521, 523, 525, 561, 562, 585, 624, 626, 636, 640, 643, 645, 659, 671, 674, 738, 738, 741, 742, 931, 939, 944, 949, 1223, 1261, 1273, 1306, 1332, 1362, 1370, 1387], "ζ = 1/4*": [32, 51, 76, 96, 126, 138, 143, 150, 174, 190, 191, 196, 198, 215, 217, 229, 234, 245, 252, 256, 263, 274, 291, 292, 307, 326, 331, 353, 355, 372, 376, 380, 394, 397, 409, 410, 414, 418, 435, 438, 448, 449, 451, 463, 469, 473, 479, 484, 487, 492, 499, 503, 507, 508, 530, 539, 567, 569, 590, 617, 625, 632, 636, 643, 644, 652, 674, 676, 738, 738, 741, 741, 934, 940, 942, 947, 1230, 1257, 1275, 1296, 1343, 1361, 1370, 1382], "ζ = 1/2": [63, 63, 96, 96, 140, 140, 150, 150, 165, 165, 191, 191, 201, 201, 222, 222, 236, 236, 254, 254, 268, 268, 292, 292, 321, 321, 350, 350, 364, 364, 376, 376, 395, 395, 406, 406, 413, 413, 436, 436, 450, 450, 461, 461, 469, 469, 482, 482, 486, 486, 501, 501, 508, 508, 538, 538, 577, 577, 601, 601, 629, 629, 634, 634, 645, 645, 677, 677, 738, 738, 741, 741, 939, 939, 943, 943, 1244, 1244, 1283, 1283, 1357, 1357, 1374, 1374]}, "(0, 0, ζ)": {"ζ = 0": [0, 0, 0, 120, 125, 136, 139, 144, 177, 189, 190, 192, 216, 221, 229, 233, 251, 252, 257, 261, 263, 269, 283, 292, 304, 304, 341, 352, 368, 369, 371, 378, 398, 399, 406, 411, 417, 419, 435, 441, 444, 452, 457, 459, 467, 471, 480, 485, 498, 499, 502, 507, 520, 521, 525, 543, 559, 561, 585, 619, 626, 636, 636, 640, 643, 648, 659, 674, 738, 738, 741, 741, 931, 938, 944, 949, 1223, 1242, 1262, 1320, 1332, 1362, 1387, 1403], "ζ = 1/4*": [44, 57, 97, 119, 126, 129, 143, 147, 167, 171, 184, 211, 213, 217, 229, 238, 247, 252, 252, 255, 259, 264, 274, 282, 311, 317, 344, 353, 364, 367, 373, 378, 397, 399, 401, 402, 421, 423, 439, 441, 447, 452, 458, 459, 468, 470, 481, 486, 496, 497, 501, 509, 518, 519, 536, 552, 558, 560, 581, 609, 623, 630, 633, 638, 649, 659, 661, 675, 738, 738, 740, 741, 932, 937, 944, 948, 1227, 1239, 1263, 1304, 1342, 1365, 1389, 1401], "ζ = 1/2": [86, 86, 112, 112, 131, 131, 151, 151, 178, 178, 185, 185, 210, 210, 233, 233, 236, 236, 251, 251, 264, 264, 271, 271, 327, 327, 351, 351, 359, 359, 375, 375, 395, 395, 400, 400, 424, 424, 441, 441, 453, 453, 459, 459, 468, 468, 487, 487, 489, 489, 506, 506, 518, 518, 548, 548, 564, 564, 584, 584, 629, 629, 631, 631, 656, 656, 672, 672, 738, 738, 740, 740, 935, 935, 945, 945, 1234, 1234, 1278, 1278, 1357, 1357, 1395, 1395]}}, "density_of_states": {"bin_width_cm-1": 100, "percent_of_modes": [1, 10, 16, 14, 19, 12, 10, 5, 0, 5, 0, 0, 6, 3, 0]}, "mean_frequency_cm-1": 521, "mean_frequency_by_element_cm-1": {"Li": 433, "B": 900, "O": 482}, "debye_temperature_of_the_mean_frequency_K": 999, "widest_gap_cm-1": 270, "branch_groups": [{"branches": 68, "range_cm-1": [0, 679], "kinetic_energy_percent": {"Li": 52, "O": 43}}, {"branches": 4, "range_cm-1": [738, 805], "kinetic_energy_percent": {"B": 72, "O": 23}}, {"branches": 4, "range_cm-1": [927, 949], "kinetic_energy_percent": {"O": 97}}, {"branches": 8, "range_cm-1": [1219, 1403], "kinetic_energy_percent": {"B": 73, "O": 26}}], "zero_point_energy_meV_per_atom": 96.8, "vibrational_free_energy_meV_per_atom": {"50 K": 97, "100 K": 96, "200 K": 92, "298 K": 82, "600 K": 20, "1000 K": -112}, "vibrational_entropy_J_per_K_mol_atoms": {"50 K": 0.3, "100 K": 1.9, "200 K": 7.1, "298 K": 12.5, "600 K": 25.7, "1000 K": 37.3}, "isochoric_heat_capacity_J_per_K_mol_atoms": {"50 K": 0.9, "100 K": 4.3, "200 K": 11.3, "298 K": 15.8, "600 K": 21.4, "1000 K": 23.5}, "isochoric_specific_heat_at_298_K_J_per_g_K": 1.39, "mean_on_site_force_constant_N_per_m": {"Li": 84, "B": 625, "O": 313}, "rms_displacement_along_one_axis_at_298_K_Å": {"Li": 0.106, "B": 0.077, "O": 0.088}, "rms_displacement_along_one_axis_at_0_K_Å": {"Li": 0.08, "B": 0.053, "O": 0.058}, "rms_displacement_by_axis_at_298_K_Å": {"Li": {"a": 0.109, "b": 0.106, "c": 0.105}, "B": {"a": 0.082, "b": 0.076, "c": 0.073}, "O": {"a": 0.098, "b": 0.085, "c": 0.084}}}, "ground_state": {"method": "r²SCAN", "program": "dft", "energy_above_hull_meV_per_atom": 0, "magnetic_order": "none"}, "notes_on_the_results": {"notes": ["The zone's boundary is listed only where a wave doubles the cell. The softest mode there has 62% of its kinetic energy on O, 26% on Li and 12% on B, and moves the atoms mostly along a."]}, "run_times": {"this_property": ["r²SCAN single point (28 atoms, 48 k-points): 13 s on 4 vCPUs (AMD EPYC).", "r²SCAN single point, 273 runs: from 4 s (28 atoms, 48 k-points) to 26 s (112 atoms, 12 k-points) on 16 vCPUs (AMD EPYC), summing to 61 min.", "r²SCAN DFPT permittivity and Born charges with their ground state (28 atoms, 48 k-points, further k-points of its own for the field's response): 13 s on 16 vCPUs (AMD EPYC).", "phonopy, phonon spectrum and thermal properties from given force constants (28 atoms): 14 s on 4 vCPUs (AMD EPYC).", "phonopy, phonon density of states from given force constants (28 atoms): 6 s on 4 vCPUs (AMD EPYC).", "phonopy, phonon dispersion from given force constants (28 atoms): 3 s on 4 vCPUs (AMD EPYC).", "Together these used 16 vCPU-hours."]}}